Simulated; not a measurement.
{"formula": "Ba4Nb2TeO12", "space_group": "R3m", "property": "point defect", "of": {"defect": "O vacancy", "site": ["O", "9b", 0.1695, 0.8305, 0.5023]}, "method": {"name": "HSE06 supercell at one k-point, with the atoms held where r²SCAN left them after a search in PBEsol, and corrected for its size", "program": "VASP 6.6.1, with our DFT code for the band gap and the permittivities, and pydefect 0.10.1 for the correction", "known_error": "Seven anion vacancies' levels were 0.5 eV from measured ones on average."}, "notes": ["Charges from +2 to 0 were calculated, in a supercell of 57 atoms whose images lie 10.0 Å apart. There, at one mean-value k-point, away from Γ, VASP relaxed six defect structures with PBEsol, and then, with r²SCAN, the best at each charge that the defect held. A relaxation stops, often at its first step in the second functional, once it is predicted to gain under 4 meV more in the first or 8 meV in the second, and that gain is counted. One that runs out of steps may have up to 50 meV left. The size correction (after Kumagai and Oba) uses a static permittivity of 17 to 35 by axis. Of three sites it is on the one that is lowest at a charge of +2, by 0.97 and 0.97 eV in PBEsol. Its other charges were started only there, and on another site its levels may differ. Of the four sites that O has, only three were calculated.", "In such a compound of Nb, HSE06's gap may be too wide as well as too narrow, and the levels' depths err with it.", "The remaining notes are on the crystal's structure and ground state.", "In a wide-gap oxide of Ti, V, Nb, Ta, Mo or W, the gap in r²SCAN is typically 0 to 15% below the measured edge of absorption, by our tests."], "caution": "Some of these results are doubtful; see the notes after them.", "values": {"host_band_gap_eV": 4.43, "stable_charges": null, "transition_levels": [{"charges": "+2/+1", "above_valence_band_eV": null, "below_conduction_band_eV": null}, {"charges": "+1/0", "above_valence_band_eV": null, "below_conduction_band_eV": null}]}, "structure": {"cell": {"a": 5.793, "c": 28.393}, "sites": [["Ba", "3a", 0, 0, 0], ["Ba", "3a", 0, 0, 0.1478], ["Ba", "3a", 0, 0, 0.4228], ["Ba", "3a", 0, 0, 0.576], ["Nb", "3a", 0, 0, 0.2854], ["Nb", "3a", 0, 0, 0.8642], ["Te", "3a", 0, 0, 0.7063], ["O", "9b", 0.161, 0.839, 0.7402], ["O", "9b", 0.1695, 0.8305, 0.5023], ["O", "9b", 0.1711, 0.8289, 0.9172], ["O", "9b", 0.1721, 0.8279, 0.3299]], "relaxed_in": "r²SCAN", "starting_structure": "a guess, made by putting other elements into another crystal's structure, and relaxing or resizing it with learned potentials"}, "ground_state": {"method": "r²SCAN", "program": "our DFT code", "energy_above_hull_meV_per_atom": 1, "magnetic_order": "none"}, "notes_on_the_results": {"notes": ["VASP then ran HSE06 on three of the defect's structures and on the perfect cell, with the atoms held. Those are the states that were stable in r²SCAN or might become so, and the hybrid hasn't tested any other charge. The valence-band top is the perfect cell's highest level, moved by r²SCAN's step from its k-point to the true top, and the gap of 4.4 eV is HSE06's by our DFT code. These values leave out spin–orbit coupling, which narrows the ground state's gap by 0.02 eV.", "The study in r²SCAN has these doubts. An electron traps itself beside it by 1.05 eV, and in the perfect crystal by 1.24 eV, so the defect hardly binds it, and the energy and levels at a charge of +1 aren't counted. The hybrid ran only on its structures, so a level beside a charge of +1 isn't settled here either.", "As the Fermi level rises through the gap, the defect's charge seems to go from +2 to +1, then 0. (+2/+1) isn't settled, and came out 3.39 eV above the valence-band top and 1.04 eV below the conduction-band bottom. (+1/0) isn't settled: at a charge of 0, a further electron may well be held like the one before it, but this method can't show by how much. It isn't known whether the defect can turn negative.", "Counting from the valence-band top, the study from r²SCAN's energies, in the same gap, has (+2/+1) at 3.38 eV; (+1/0) not settled. That study's energy at a charge of +1 isn't plain r²SCAN's, whose self-interaction tends to spread a carrier. The trapped electron's energy is taken from its orbital, as calculated in the same structure without that carrier. Not all of that study's levels are settled.", "At a charge of +2, its nearest Nb (at first 1.83 Å away) moves about 0.3 Å outwards. At a charge of +1, with one unpaired electron and 68% of the atoms' spin on one Nb, its nearest Nb (at first 1.83 Å away) moves about 0.25 Å outwards.", "With self-interaction taken out, the study in r²SCAN traps an electron 1.05 eV from the conduction-band bottom, at a charge of +1. Methods can differ by half an eV or more on such a carrier, even on one structure."]}, "run_times": {"this_property": ["Our DFT code, r²SCAN single point (19 atoms, 32 k-points): 12 s on 4 vCPUs (AMD EPYC).", "Our DFT code, HSE06 single point with band energies (19 atoms, 25 k-points, bands at 3 k-points): 44 s on 16 vCPUs (AMD EPYC).", "Our DFT code, r²SCAN single point with band energies (19 atoms, 64 k-points, bands at 4 k-points): 14 s on 4 vCPUs (AMD EPYC).", "Our DFT code, r²SCAN DFPT Γ-point phonons, permittivity and Born charges with their ground state (19 atoms, 32 k-points, further k-points of its own for the field's response): 43 s on 16 vCPUs (AMD EPYC).", "pydefect, finite-size charge corrections, 13 runs: 2 to 5 s each on 4 vCPUs, summing to 34 s.", "Its runs, timed or not, include those on the perfect crystal, and the semilocal search for the defect's structures."]}}